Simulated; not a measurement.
{"formula": "Ca3Rh2Sn7", "space_group": "Cmmm", "property": "optical response and colour of a metal", "method": {"name": "r²SCAN", "program": "dft", "known_error": "In our tests on 21 metals, its reflectance near 633 nm missed the measured one by 4 percentage points in the median, but by 19 to 28 in copper, TiN and AuAl₂, and in an earlier test by 38 in VN."}, "notes": ["The spectrum is that of independent particles, without local fields or spin–orbit coupling. The free electrons' damping isn't calculated, but taken as 0.1 eV. The transitions between bands are smeared by 0.1 eV, and their lifetimes, which would smooth peaks and dips, are left out.", "A reflectance is a flat surface's at normal incidence, and the colour is that of its mirror reflection in daylight. They and ε are means over polarisations. The film is free-standing and has that mean ε, and the sunlight is AM1.5G. The sphere is far smaller than the wavelength, and a value for a range is a mean over photon energy. The dip is the lowest clear local minimum from 390 to 750 nm, and its place is only rough.", "The lowest plasmon is taken as the first energy at which ε₁ rises through zero with an ε₂ under 2, or under 5 if that zero is sharp. The strongest peak of energy loss can lie far higher. Over 8 eV ε₁ often grazes zero, so the plasmon can be many eV wide, and another zero could have counted. Its energy hasn't been tested against measurement."], "values": {"unscreened_plasma_energy_of_free_electrons_eV": 4.1, "least_unscreened_plasma_energy_over_polarisations_eV": 2.56, "polarisation_of_plasmon_and_onset": "along c", "lowest_plasmon_eV": 13.19, "interband_onset_eV": null, "reflectance_percent": {"450 nm": 49, "550 nm": 48, "633 nm": 51, "650 nm": 53}, "permittivity_at_633_nm": {"ε1": -3.5, "ε2": 13}, "dip_in_reflectance": {"wavelength_nm": 520, "reflectance_percent": 47}, "interband_ε2": {"0.5 eV": 88, "0.75 eV": 39, "1 eV": 32, "1.25 eV": 23, "1.5 eV": 22, "2 eV": 13, "3 eV": 14, "5 eV": 6.2}, "plasmonic_quality_−ε1/ε2_at_633_nm": 0.26, "colour_CIELAB": {"L*": 75, "a*": 3, "b*": -1, "C*": 3}, "sunlight_absorbed_by_an_opaque_piece_percent": 39, "daylight_through_a_10_nm_film_percent": 32, "width_of_hyperbolic_range_eV": 0.0, "absorption_of_a_small_sphere_in_water_um2_per_um3": {"400 to 700 nm": 19, "700 to 1350 nm": 6.2}, "mean_interband_ε2_from_800_to_2500_nm": 36}, "structure": {"cell": {"a": 4.618, "b": 27.954, "c": 4.67}, "sites": [["Ca", "2a", 0, 0, 0], ["Ca", "4j", 0, 0.3191, 0.5], ["Rh", "4i", 0, 0.128, 0], ["Sn", "2c", 0.5, 0, 0.5], ["Sn", "4i", 0, 0.2195, 0], ["Sn", "4i", 0, 0.4148, 0], ["Sn", "4j", 0, 0.0854, 0.5]], "relaxed_in": "r²SCAN", "starting_structure": "a calculated one from the Alexandria database"}, "ground_state": {"method": "r²SCAN", "program": "dft", "energy_above_hull_meV_per_atom": 64, "magnetic_order": "none"}, "notes_on_the_results": {"notes": ["The free electrons' plasma energy is 4.10 eV (4.6 along a, 2.6 along b and 4.7 along c). The plasmon is given for light polarised along c, where the crystal conducts best. That polarisation's ε₁ first rises through zero at 2.31 eV, but with an ε₂ of 9.8 that is too damped to count as a plasmon. The lowest zero that is sharp, or has little loss, is the plasmon at 13.19 eV.", "For light polarised along c, the ε₂ of the transitions between bands is already over 1 at 0.3 eV, the lowest energy that is looked at, so no onset is given. A clear window, in which it stays under 1 just above the plasmon, is looked for only where the plasmon lies under 5 eV.", "At 633 nm, by axis, ε is −1.1 + 10i along a, −7.4 + 18i along b and −1.9 + 11i along c. Depending on the polarisation, it reflects 45% along a, 61% along b and 48% along c, a contrast of 16 points.", "The absorption of a small sphere of it in water has no strong, clear peak between 0.5 and 5 eV, but rises to 85 μm² per μm³ by 5 eV. The sphere's plasmon needs ε₁ near −3.5 and a small ε₂.", "From 2.00 eV to 3.13 eV, ε₁ is negative for one polarisation and positive for another, and that is the widest of several such stretches. But to count as hyperbolic it has to be larger in size than ε₂ in both, and no such range is 0.05 eV wide. Within that stretch it comes nearest at 2.60 eV, where ε is −0.22 + 15i along a, −7.9 + 15i along b and 2.5 + 11i along c.", "The remaining notes are on the crystal's structure and ground state.", "The crystal's relaxation began in space group P2/m with 12 atoms in the primitive cell, and ended within 0.03 Å of the higher symmetry of space group Cmmm."]}, "run_times": {"this_property": ["r²SCAN single point with independent-particle optics (12 atoms, 210 k-points, 105-point k-mesh for the optics, 193 bands, k·p interpolation between the k-points): 56 s on 16 vCPUs (AMD EPYC)."]}}